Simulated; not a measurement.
{"formula": "TiCo4In", "space_group": "F-43m", "property": "orbital make-up of the electronic states", "method": {"name": "r²SCAN, with Löwdin's projections of the states", "program": "our DFT code", "known_error": "In our tests on 61 crystals, our DFT code and VASP agreed within 0.05 eV on a centre and 1 point on a share nine times in ten, but another choice of orbitals often changes a share by 10 to 60% of itself, and typically moves a centre by 0.1 eV, or by 0.3 for an early metal's d and 0.7 for a metal's p."}, "notes": ["Our DFT code projects the states on free atoms' orbitals, made orthogonal by Löwdin's method, and our own script averages over energy, so counts and shares are approximate.", "A shell's centre is the mean energy of the middle 80% of its filled states, over all its element's atoms, and its marks are the means around their 10% and 90% points. Its count includes its share of the bonds, so a formally empty shell has one too.", "Energies are from the Fermi level, and states are counted down to −12 eV, or −17 for Ti 3d, In 5s and In 5p. A shell may have gaps between its marks, so its centre is a mean and needn't be a level. Weight in a distant band can pull a mark far out, and the centre too.", "Densities of states are of both spins, and are converged to about 5%, except beside narrow peaks and in dips. Those at the Fermi level are averaged over about 0.1 eV, so beside a steep edge they take in its tail.", "The rest of the states lies in shells that aren't named, such as most elements' outer s, or in no orbital, as between the atoms. Most metals' empty p shells aren't projected on, so their neighbours' counts and shares take in part of that weight.", "These states are calculated without spin–orbit coupling, which would split In 5p.", "The remaining notes are on the crystal's structure and ground state.", "r²SCAN puts the magnetic metals Cr, Fe and Co too low in energy beside many of their compounds, so one that has been made can seem unstable, most of all where that element is among its competing phases.", "r²SCAN can give a metal moments that are too large, or that the real one lacks, and can choose the wrong order."], "structure": {"cell": {"a": 6.814}, "sites": [["Ti", "4a", 0, 0, 0], ["Co", "16e", 0.6259, 0.6259, 0.6259], ["In", "4c", 0.25, 0.25, 0.25]], "relaxed_in": "r²SCAN", "starting_structure": "a calculated one from the Alexandria database"}, "values": {"filled_shells": {"Ti 3d": {"electrons_per_atom": 2.9, "centre_eV": -2.16, "lower_mark_eV": -4.8, "upper_mark_eV": -0.4}, "Co 3d": {"electrons_per_atom": 7.7, "centre_eV": -2.88, "lower_mark_eV": -4.7, "upper_mark_eV": -1.0}, "In 5s": {"electrons_per_atom": 1.2, "centre_eV": -7.14, "lower_mark_eV": -8.9, "upper_mark_eV": -3.0}, "In 5p": {"electrons_per_atom": 2.8, "centre_eV": -3.74, "lower_mark_eV": -6.4, "upper_mark_eV": -0.7}}, "states_at_the_fermi_level_per_eV_per_atom": 1.35, "mean_states_per_eV_per_atom_in_ranges_from_the_fermi_level": {"−1.5 to 0 eV": 0.78, "−0.3 to 0 eV": 1.01, "0 to 0.3 eV": 1.03, "0 to 1.5 eV": 1.26}, "shares_at_the_fermi_level_percent": {"Co 3d": 68, "Ti 3d": 15, "In 5p": 9, "the rest": 8}, "states_at_the_fermi_level_per_eV_per_atom_of_its_element": {"Ti 3d": 1.19, "Co 3d": 1.38, "In 5s": 0.029, "In 5p": 0.7}}, "ground_state": {"method": "r²SCAN", "program": "our DFT code", "energy_above_hull_meV_per_atom": 61, "magnetic_order": "ferrimagnetic"}, "notes_on_the_results": {"notes": ["Within 1.5 eV of the Fermi level the density of states, per eV and atom and averaged over about 0.1 eV, is highest (2.07) at +1.30 eV. It stays above half of that from +0.78 to +1.48 eV. Within 1.5 eV of the Fermi level it is lowest (0.53) at −0.35 eV."]}, "run_times": {"this_property": ["Our DFT code, r²SCAN single point with density of states (6 atoms, 9×9×9 k-mesh, 17×17×17 k-mesh for the density of states, spin-polarised): 65 s on 4 vCPUs (AMD EPYC)."]}}